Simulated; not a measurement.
{"formula": "YPdGa2", "space_group": "Cmcm", "property": "plasma frequency and Fermi velocity", "method": {"name": "r²SCAN", "program": "The DFT code and BoltzTraP2 26.3.1", "known_error": "In our tests on 28 metals, its plasma frequencies missed the measured ones by 13% in the median and were mostly too high, most of all in the magnets Fe and FeSn, at 1.7 and 2.6 times the measured."}, "notes": ["BoltzTraP2 interpolated the bands from 630 irreducible k-points. The sums over the Fermi surface are at 300 K, without spin–orbit coupling. The plasma frequency is Drude's, unscreened. All electrons are taken to have one mean free path λ, which isn't calculated. Correlations that make electrons heavier are left out."], "structure": {"cell": {"a": 4.407, "b": 10.122, "c": 6.573}, "sites": [["Y", "4c", 0, 0.0885, 0.25], ["Pd", "4c", 0, 0.7988, 0.25], ["Ga", "8f", 0, 0.3725, 0.0549]], "relaxed_in": "r²SCAN", "starting_structure": "a calculated one from the Materials Project"}, "values": {"plasma_frequency_eV": 4.44, "rms_fermi_velocity_1e5_m_per_s": 6.13, "resistivity_times_mean_free_path_1e-16_ohm_m2": 15.9, "lowest_plasma_frequency_eV": 4.31, "highest_plasma_frequency_eV": 4.62, "resistivity_times_mean_free_path_along_best_axis_1e-16_ohm_m2": 13.8, "resistivity_times_mean_free_path_along_worst_axis_1e-16_ohm_m2": 17.6}, "ground_state": {"method": "r²SCAN", "program": "dft", "energy_above_hull_meV_per_atom": 0, "magnetic_order": "none"}, "notes_on_the_results": {"notes": ["The plasma frequency is 4.62 eV along a, 4.39 along c and 4.31 along b, with a root mean square of 4.44.", "The resistivity times λ is 13.8 × 10⁻¹⁶ Ω m² along a, 16.8 along c and 17.6 along b, with a harmonic mean of 15.9."]}, "run_times": {"this_property": ["r²SCAN single point with band energies (8 atoms, 288 k-points, bands at 108 k-points): 12 s on 4 vCPUs (AMD EPYC).", "r²SCAN single point with band energies, 4 runs (8 atoms, 288 k-points): from 9 s (bands at 240 k-points) to 21 s (bands at 630 k-points) on 16 vCPUs, summing to 53 s.", "BoltzTraP2, band interpolation and Boltzmann transport, 3 runs (8 atoms, 7 bands): from 5 s (108 irreducible k-points) to 11 s (630 irreducible k-points) on 4 vCPUs (AMD EPYC), summing to 24 s.", "Together these used 17 vCPU-minutes."]}}